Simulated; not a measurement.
{"formula": "C5H10N3O4P", "space_group": "P-1", "property": "electric field gradients and quadrupole couplings", "method": {"name": "r²SCAN+rVV10", "program": "dft", "known_error": "In our tests on 74 crystals, 83 quadrupole couplings of various elements lay typically 10% from the measured ones, and within 25% four times in five, though small ones can be far off."}, "notes": ["The gradients are for atoms at rest. Vzz is the tensor's principal value of largest size. A coupling is the size of eQVzz/h, for the isotope's tabulated quadrupole moment Q (Stone, IAEA, INDC(NDS)-0833, 2021). A site's number counts its element's sites in the structure's order.", "Our tests had no ²H, and no ¹⁴N in a molecule. Where water or a CH₃, NH₃ or NH₄ group turns, a measured coupling is an average, and can be far smaller.", "The remaining notes are on the crystal's structure and ground state.", "In a crystal of molecules, the gap in r²SCAN+rVV10 was typically 35 to 45% narrower than by G₀W₀ in our tests."], "caution": "Some of these results are doubtful; see the notes after them.", "structure": {"cell": {"a": 6.09, "b": 7.199, "c": 9.87, "alpha": 99.25, "beta": 99.41, "gamma": 103.06}, "sites": [["C", "2i", 0.0179, 0.4412, 0.1986], ["C", "2i", 0.1425, 0.7746, 0.0109], ["C", "2i", 0.1983, 0.5291, 0.7865], ["C", "2i", 0.2294, 0.5407, 0.3079], ["C", "2i", 0.3841, 0.6311, 0.8897], ["H", "2i", 0.0344, 0.0895, 0.8633], ["H", "2i", 0.0738, 0.1665, 0.4706], ["H", "2i", 0.1889, 0.6185, 0.4005], ["H", "2i", 0.218, 0.4326, 0.6959], ["H", "2i", 0.2652, 0.9764, 0.1949], ["H", "2i", 0.3192, 0.4333, 0.3377], ["H", "2i", 0.3488, 0.6435, 0.2664], ["H", "2i", 0.4989, 0.8303, 0.0806], ["H", "2i", 0.4375, 0.1226, 0.4382], ["H", "2i", 0.4389, 0.3738, 0.11], ["P", "2i", 0.2794, 0.9737, 0.6476], ["O", "2i", 0.0601, 0.7985, 0.5845], ["O", "2i", 0.2921, 0.1206, 0.5522], ["O", "2i", 0.2845, 0.0542, 0.7989], ["O", "2i", 0.4907, 0.8803, 0.6477], ["N", "2i", 0.0448, 0.3237, 0.0874], ["N", "2i", 0.1241, 0.8968, 0.1214], ["N", "2i", 0.3553, 0.7522, 1.0004]], "relaxed_in": "r²SCAN+rVV10", "starting_structure": "a measured one from the Crystallography Open Database"}, "values": {"sites": {"C1": {"Vzz_1e21_V_per_m2": 4.56, "asymmetry": 0.39}, "C2": {"Vzz_1e21_V_per_m2": 2.27, "asymmetry": 0.78}, "C3": {"Vzz_1e21_V_per_m2": 1.85, "asymmetry": 0.21}, "C4": {"Vzz_1e21_V_per_m2": 0.92, "asymmetry": 0.81}, "C5": {"Vzz_1e21_V_per_m2": -3.87, "asymmetry": 0.92}, "H1": {"Vzz_1e21_V_per_m2": 2.91, "asymmetry": 0.19, "isotope": "2H", "quadrupole_coupling_size_MHz": 0.201, "highest_NQR_line_MHz": 0.16}, "H2": {"Vzz_1e21_V_per_m2": 2.49, "asymmetry": 0.12, "isotope": "2H", "quadrupole_coupling_size_MHz": 0.172, "highest_NQR_line_MHz": 0.134}, "H3": {"Vzz_1e21_V_per_m2": 2.75, "asymmetry": 0.05, "isotope": "2H", "quadrupole_coupling_size_MHz": 0.19, "highest_NQR_line_MHz": 0.145}, "H4": {"Vzz_1e21_V_per_m2": 2.86, "asymmetry": 0.09, "isotope": "2H", "quadrupole_coupling_size_MHz": 0.198, "highest_NQR_line_MHz": 0.153}, "H5": {"Vzz_1e21_V_per_m2": 3.23, "asymmetry": 0.19, "isotope": "2H", "quadrupole_coupling_size_MHz": 0.223, "highest_NQR_line_MHz": 0.178}, "H6": {"Vzz_1e21_V_per_m2": 2.77, "asymmetry": 0.03, "isotope": "2H", "quadrupole_coupling_size_MHz": 0.191, "highest_NQR_line_MHz": 0.145}, "H7": {"Vzz_1e21_V_per_m2": 2.81, "asymmetry": 0.02, "isotope": "2H", "quadrupole_coupling_size_MHz": 0.194, "highest_NQR_line_MHz": 0.147}, "H8": {"Vzz_1e21_V_per_m2": 1.9, "asymmetry": 0.27, "isotope": "2H", "quadrupole_coupling_size_MHz": 0.131, "highest_NQR_line_MHz": 0.107}, "H9": {"Vzz_1e21_V_per_m2": 2.29, "asymmetry": 0.14, "isotope": "2H", "quadrupole_coupling_size_MHz": 0.158, "highest_NQR_line_MHz": 0.124}, "H10": {"Vzz_1e21_V_per_m2": 2.58, "asymmetry": 0.07, "isotope": "2H", "quadrupole_coupling_size_MHz": 0.178, "highest_NQR_line_MHz": 0.137}, "P": {"Vzz_1e21_V_per_m2": -3.91, "asymmetry": 0.4}, "O1": {"Vzz_1e21_V_per_m2": 11.7, "asymmetry": 0.75, "isotope": "17O", "quadrupole_coupling_size_MHz": 7.22, "highest_NQR_line_MHz": 1.99}, "O2": {"Vzz_1e21_V_per_m2": 8.38, "asymmetry": 0.47, "isotope": "17O", "quadrupole_coupling_size_MHz": 5.19, "highest_NQR_line_MHz": 1.5}, "O3": {"Vzz_1e21_V_per_m2": 8.36, "asymmetry": 0.23, "isotope": "17O", "quadrupole_coupling_size_MHz": 5.17, "highest_NQR_line_MHz": 1.54}, "O4": {"Vzz_1e21_V_per_m2": 11.3, "asymmetry": 0.72, "isotope": "17O", "quadrupole_coupling_size_MHz": 6.99, "highest_NQR_line_MHz": 1.93}, "N1": {"Vzz_1e21_V_per_m2": -8.07, "asymmetry": 0.23, "Vzz_axis": "at 56° to its shortest bond (to C)", "isotope": "14N", "quadrupole_coupling_size_MHz": 3.99, "highest_NQR_line_MHz": 3.22}, "N2": {"Vzz_1e21_V_per_m2": -6.73, "asymmetry": 0.49, "Vzz_axis": "at 89° to the line to its nearest atom, an H", "isotope": "14N", "quadrupole_coupling_size_MHz": 3.33, "highest_NQR_line_MHz": 2.9}, "N3": {"Vzz_1e21_V_per_m2": 3.73, "asymmetry": 0.84, "Vzz_axis": "at 84° to the line to its nearest atom, an H", "isotope": "14N", "quadrupole_coupling_size_MHz": 1.84, "highest_NQR_line_MHz": 1.77}}}, "ground_state": {"method": "r²SCAN+rVV10", "program": "dft", "energy_above_hull_meV_per_atom": 126, "magnetic_order": "none"}, "notes_on_the_results": {"notes": ["By Löwdin's projections, N1's p orbital along the axis of Vzz holds 1.60 electrons, and the two across it 1.18 each on average; N2's p orbital along the axis of Vzz holds 1.63 electrons, and the two across it 1.30 each on average; N3's p orbital along the axis of Vzz holds 1.18 electrons, and the two across it 1.41 each on average. These counts move charge from anions to cations, so they compare only between sites with like neighbours, and to about 0.03 electron. In our tests such counts followed large changes of a gradient, but not always those of about 10%.", "Where the asymmetry is near 1, Vzz's sign and axis say little.", "The remaining notes are on the crystal's structure and ground state.", "Its volume ends 6% smaller than in the measured structure from which it began. The calculation leaves out thermal and zero-point expansion.", "Another structure of this formula, in space group P-1 too, made of separate C₅H₈N₃ and H₂PO₄ groups whose atoms are bonded differently, lies 17 meV per atom below the crystal."]}, "run_times": {"this_property": ["r²SCAN+rVV10 single point with electric field gradients (46 atoms, 112 k-points): 18 s on 16 vCPUs (AMD EPYC).", "r²SCAN+rVV10 single point (46 atoms, 112 k-points): 28 s on 16 vCPUs (AMD EPYC).", "Together these used 12 vCPU-minutes."]}}